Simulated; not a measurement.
{"formula": "AgNiO2", "space_group": "P6_3/mmc", "property": "relaxed structure and formation energy", "method": {"name": "r²SCAN+U (U = 2.4 eV on Ni)", "program": "dft", "known_error": "On oxides and halides with a U in our tests, it missed measured formation enthalpies by 0.03 eV per atom and volumes by 1% on average. Its competing phases and elements may have used any of our builds. Put on one zero, their energies agreed within 0.13 meV per atom in nine of ten, but about one magnetic run in fifty ended in another state."}, "notes": ["A learned potential took the relaxation's first steps, and DFT finished it. No distortion of lower symmetry was looked for, except any that an order of spins or orbitals brings, so the crystal may be unstable against one.", "The hull is built from a list of measured and predicted phases of these elements, in the same method. Most of those were relaxed by a learned potential and then loosely by DFT, which in a few left the potential's cell as it was.", "The energies of the metals with a U, and of O₂, F₂ and Cl₂, each have a shift that is fitted to measured formation enthalpies.", "The states at the Fermi level are averaged over about 0.1 eV.", "The formation energy is relative to fcc Ag, Ni's fitted energy and O₂'s fitted energy.", "r²SCAN+U can choose the wrong magnetic order, or give one to a crystal that really has none."], "caution": "Some of these results are doubtful; see the notes after them.", "structure": {"cell": {"a": 2.947, "c": 12.202}, "sites": [["Ag", "2c", "1/3", "2/3", 0.25], ["Ni", "2a", 0, 0, 0], ["O", "4f", "1/3", "2/3", 0.0815]], "relaxed_in": "r²SCAN+U (U = 2.4 eV on Ni)", "before_relaxation": {"source": "a calculated one from the Materials Project", "space_group": "P6_3/mmc", "cell": {"a": 2.999, "c": 12.315}, "sites": [["Ag", "2c", "1/3", "2/3", 0.25], ["Ni", "2a", 0, 0, 0], ["O", "4f", "1/3", "2/3", 0.0819]]}}, "values": {"formation_energy_eV_per_atom": -0.76, "energy_above_hull_meV_per_atom": 0, "band_gap_eV": 0.0, "states_at_fermi_level_per_eV_per_atom": 0.33, "unenhanced_sommerfeld_coefficient_mJ_per_K2_per_mol_of_atoms": 0.79, "density_g_per_cm3": 7.18, "volume_Å3_per_atom": 11.47, "magnetic_order": "ferromagnetic", "kind_of_order_is_decided_in_this_method": true, "net_moment_μB_per_formula_unit": 1.0, "dimensions_of_bonding": 3, "is_polar": false, "nearest_neighbours_Å": {"Ni–O": 1.97, "Ag–O": 2.06}, "neighbours": {"Ag": "2 O at 2.06 Å (180° apart) and 6 Ag at 2.95 Å", "Ni": "6 O at 1.97 Å [NiO₆ octahedron, angles 83 to 97°]", "O": "3 Ni at 1.97 Å and 1 Ag at 2.06 Å"}, "shortest_distances_of_other_pairs_Å": {"Ni–Ni": 2.95, "Ag–Ni": 3.49}, "lowest_mixture_of_other_formulas": [{"formula": "AgO", "space_group": "P2_1/c", "share_of_atoms": 0.5, "formation_energy_eV_per_atom": -0.23, "structure_is_from": "the Materials Project"}, {"formula": "NiO", "space_group": "Fm-3m", "share_of_atoms": 0.5, "formation_energy_eV_per_atom": -1.234, "structure_is_from": "the Materials Project"}], "energy_above_that_mixture_meV_per_atom": -29}, "measured": ["Measured on NiAgO2 (R-3m): volume 11.45 Å³/atom (diffraction)."], "notes_on_the_results": {"notes": ["Through its 6 O, Ni shares edges with 6 Ni. That count leaves out Ag.", "Another structure of this formula, a measured one (COD 1509486) in space group R-3m, lies 1 meV per atom above the crystal, which counts as a tie, and has nearly the same volume.", "The relaxed crystal is itself among the listed phases, one from the Materials Project, and the Materials Project or the COD lists a sample in its space group.", "Occupations of the d shells' natural orbitals, out of 1 for each spin, with U = 2.4 eV on Ni: Ni, majority 0.99 × 3, 0.87 × 2 and minority 1.00 × 2, 0.99, 0.23 × 2.", "The electrons with a U may settle in several states, and this is the lowest that a search found in this cell.", "The crystal comes out as a metal with its U, which suits insulators: a U favours moments, and an order of charges or orbitals that would open a gap can be missed."]}, "run_times": {"relaxation_and_ground_state": ["r²SCAN+U single point, 20 runs: from 6 s (8 atoms, 363 k-points, light settings) to 42 s (16 atoms, 242 k-points, spin-polarised, light settings) on 4 vCPUs, summing to 5.2 min.", "r²SCAN+U single point, 6 runs (spin-polarised): from 9 s (8 atoms, 1,156 k-points) to 28 s (16 atoms, 578 k-points) on 16 vCPUs (AMD EPYC), summing to 92 s.", "r²SCAN+U search for the lowest filling of the orbitals, 2 runs (8 atoms, 50 k-points, spin-polarised, light settings): 7 to 10 s each on 4 vCPUs.", "r²SCAN+U relaxation, 3 runs (spin-polarised): from 11 s (8 atoms, 441 k-points, 6 steps) to 53 s (16 atoms, 578 k-points, 4 steps) on 16 vCPUs, summing to 80 s.", "r²SCAN+U single point with band energies (8 atoms, 1,156 k-points, bands at 216 k-points, spin-polarised): 14 s on 16 vCPUs (AMD EPYC).", "r²SCAN+U single point with band energies (8 atoms, 1,156 k-points, bands at 33 k-points, spin-polarised): 23 s on 4 vCPUs (Intel Xeon).", "Together these used 73 vCPU-minutes."]}}